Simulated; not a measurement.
{"formula": "Sc4SbTeSe2", "space_group": "P2/m", "property": "optical response and colour of a metal", "method": {"name": "r²SCAN", "program": "dft", "known_error": "In our tests on 21 metals, its reflectance near 633 nm missed the measured one by 4 percentage points in the median, but by 19 to 28 in copper, TiN and AuAl₂, and in an earlier test by 38 in VN."}, "notes": ["The spectrum is that of independent particles, without local fields or spin–orbit coupling. The free electrons' damping isn't calculated, but taken as 0.1 eV. The transitions between bands are smeared by 0.1 eV, and their lifetimes, which would smooth peaks and dips, are left out.", "A reflectance is a flat surface's at normal incidence, and the colour is that of its mirror reflection in daylight. They and ε are means over polarisations. The film is free-standing and has that mean ε, and the sunlight is AM1.5G. The sphere is far smaller than the wavelength, and a value for a range is a mean over photon energy. The dip is the lowest clear local minimum from 390 to 750 nm, and its place is only rough.", "The lowest plasmon is taken as the first energy at which ε₁ rises through zero with an ε₂ under 2, or under 5 if that zero is sharp. The strongest peak of energy loss can lie far higher. Over 8 eV ε₁ often grazes zero, so the plasmon can be many eV wide, and another zero could have counted. Its energy hasn't been tested against measurement."], "structure": {"cell": {"a": 6.941, "b": 3.99, "c": 6.976, "beta": 109.22}, "sites": [["Sc", "2m", 0.2316, 0, 0.7203], ["Sc", "2n", 0.2481, 0.5, 0.2713], ["Sb", "1a", 0, 0, 0], ["Te", "1e", 0.5, 0.5, 0], ["Se", "1f", 0, 0.5, 0.5], ["Se", "1g", 0.5, 0, 0.5]], "relaxed_in": "r²SCAN", "starting_structure": "a calculated one from the Alexandria database"}, "values": {"unscreened_plasma_energy_of_free_electrons_eV": 3.41, "least_unscreened_plasma_energy_over_polarisations_eV": 2.87, "polarisation_of_plasmon_and_onset": "in the direction in which the crystal conducts best", "lowest_plasmon_eV": 17.3, "interband_onset_eV": null, "reflectance_percent": {"450 nm": 31, "550 nm": 29, "633 nm": 33, "650 nm": 34}, "permittivity_at_633_nm": {"ε1": 1.6, "ε2": 7.5}, "dip_in_reflectance": {"wavelength_nm": 520, "reflectance_percent": 28}, "interband_ε2": {"0.5 eV": 29, "0.75 eV": 11, "1 eV": 22, "1.25 eV": 12, "1.5 eV": 9.7, "2 eV": 7.2, "3 eV": 8.6, "5 eV": 7.6}, "colour_CIELAB": {"L*": 61, "a*": 5, "b*": -2, "C*": 5}, "sunlight_absorbed_by_an_opaque_piece_percent": 55, "daylight_through_a_10_nm_film_percent": 52, "width_of_hyperbolic_range_eV": 0.18, "absorption_of_a_small_sphere_in_water_um2_per_um3": {"400 to 700 nm": 18, "700 to 1350 nm": 13}, "mean_interband_ε2_from_800_to_2500_nm": 15}, "ground_state": {"method": "r²SCAN", "program": "dft", "energy_above_hull_meV_per_atom": 49, "magnetic_order": "none"}, "notes_on_the_results": {"notes": ["The free electrons' plasma energy is 3.41 eV (3.7 along b, 3.6 at 7° from a and 2.9 nearly perpendicular to the ab plane). The plasmon is given for light polarised in the direction in which the crystal conducts best. That polarisation's ε₁ first rises through zero at 1.59 eV, but with an ε₂ of 7.5 that is too damped to count as a plasmon. The lowest zero that is sharp, or has little loss, is the plasmon at 17.30 eV.", "Up to 8 eV, the mean ε₂ of the transitions between bands has local peaks of 22 at 1.0 eV and 8.9 at 4.7 eV. For light polarised in the direction in which the crystal conducts best, the ε₂ of the transitions between bands is already over 1 at 0.3 eV, the lowest energy that is looked at, so no onset is given. A clear window, in which it stays under 1 just above the plasmon, is looked for only where the plasmon lies under 5 eV.", "At 633 nm, depending on the polarisation, the reflectance runs from 30 to 39%, a contrast of 8 points by the unrounded values.", "The absorption of a small sphere of it in water has no strong, clear peak between 0.5 and 5 eV, but rises to 49 μm² per μm³ by 5 eV. The sphere's plasmon needs ε₁ near −3.5 and a small ε₂.", "From 0.69 eV to 0.87 eV the crystal is hyperbolic: ε₁ is negative for one polarisation and positive for another, and in both larger in size than ε₂. The loss matters least at 0.76 eV, where ε is −28 + 13i along b and 19 + 11i nearly perpendicular to the ab plane. Its lower end is set by the positive ε₁, and just beyond it ε is 9.5 + 9.6i perpendicular to the ab plane. Its upper end is set by the positive ε₁, and just beyond it ε is 28 + 28i nearly perpendicular to the ab plane."]}, "run_times": {"this_property": ["r²SCAN single point with independent-particle optics (8 atoms, 336 k-points, 168-point k-mesh for the optics, 127 bands, k·p interpolation between the k-points): 2.8 min on 4 vCPUs (Intel Xeon)."]}}